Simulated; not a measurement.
{"formula": "La2Pd2Cu15", "space_group": "R-3m", "property": "orbital make-up of the electronic states", "method": {"name": "r²SCAN, with Löwdin's projections of the states", "program": "our DFT code", "known_error": "In our tests on 61 crystals, our DFT code and VASP agreed within 0.05 eV on a centre and 1 point on a share nine times in ten, but another choice of orbitals often changes a share by 10 to 60% of itself, and typically moves a centre by 0.1 eV, or by 0.3 for an early metal's d and 0.7 for a metal's p."}, "notes": ["Our DFT code projects the states on free atoms' orbitals, made orthogonal by Löwdin's method, and our own script averages over energy, so counts and shares are approximate.", "A shell's centre is the mean energy of the middle 80% of its filled states, over all its element's atoms, and its marks are the means around their 10% and 90% points. Its count includes its share of the bonds, so a formally empty shell has one too.", "Energies are from the Fermi level, and states are counted down to −12 eV, or −17 for La 5d. A shell may have gaps between its marks, so its centre is a mean and needn't be a level. Weight in a distant band can pull a mark far out, and the centre too.", "Densities of states are of both spins, and are converged to about 5%, except beside narrow peaks and in dips. Those at the Fermi level are averaged over about 0.1 eV, so beside a steep edge they take in its tail.", "The d shell of La is wide enough to take in part of the neighbours' states, so its weight in the filled states and at the Fermi level can be too high.", "The f shell of La is empty in the free atom, so its count is mixed in from other states, and its weight in the filled states and at the Fermi level depends much on the projection."], "caution": "Some of these results are doubtful; see the notes after them.", "values": {"filled_shells": {"La 5d": {"electrons_per_atom": 2.4, "centre_eV": -3.02, "lower_mark_eV": -5.7, "upper_mark_eV": -0.4}, "La 4f": {"electrons_per_atom": 0.2, "centre_eV": -2.38, "lower_mark_eV": -4.5, "upper_mark_eV": -0.3}, "Pd 4d": {"electrons_per_atom": 9.4, "centre_eV": -3.2, "lower_mark_eV": -5.2, "upper_mark_eV": -1.5}, "Cu 3d": {"electrons_per_atom": 9.8, "centre_eV": -3.1, "lower_mark_eV": -4.4, "upper_mark_eV": -2.0}}, "states_at_the_fermi_level_per_eV_per_atom": 0.31, "mean_states_per_eV_per_atom_in_ranges_from_the_fermi_level": {"−1.5 to 0 eV": 0.38, "−0.3 to 0 eV": 0.33, "0 to 0.3 eV": 0.38, "0 to 1.5 eV": 0.47}, "shares_at_the_fermi_level_percent": {"Cu 3d": 23, "La 5d": 20, "Pd 4d": 5, "La 4f": 2, "the rest": 50}, "states_at_the_fermi_level_per_eV_per_atom_of_its_element": {"La 5d": 0.59, "La 4f": 0.059, "Pd 4d": 0.15, "Cu 3d": 0.088}}, "structure": {"cell": {"a": 8.697, "c": 12.461}, "sites": [["La", "6c", 0, 0, 0.3377], ["Pd", "6c", 0, 0, 0.105], ["Cu", "9d", 0.5, 0, 0.5], ["Cu", "18f", 0.2898, 0, 0], ["Cu", "18h", 0.1663, 0.8337, 0.4892]], "relaxed_in": "r²SCAN", "starting_structure": "a calculated one from the Alexandria database"}, "ground_state": {"method": "r²SCAN", "program": "our DFT code", "energy_above_hull_meV_per_atom": 38, "magnetic_order": "none"}, "notes_on_the_results": {"notes": ["Within 1.5 eV of the Fermi level the density of states, per eV and atom and averaged over about 0.1 eV, is highest (0.67) at the lower end of that range. Within 1.5 eV of the Fermi level it is lowest (0.29) at +0.05 eV.", "The rest of the states lies in shells that aren't named, such as most elements' outer s, or in no orbital, as between the atoms. At the Fermi level it is so large that the named shells are a poor description. Most metals' empty p shells aren't projected on, so their neighbours' counts and shares take in part of that weight."]}, "run_times": {"this_property": ["Our DFT code, r²SCAN single point with density of states (19 atoms, 6×6×6 k-mesh, 10×10×10 k-mesh for the density of states): 97 s on 16 vCPUs (Intel Xeon)."]}}